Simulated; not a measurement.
{"series": "Au in place of In at the dislocations of InP", "what_changes": "the dislocation", "about": "These values are gathered from the members' own records, and the series may have further members that aren't given here. A pair of members is compared in the methods that have both. The methods disagree on it if two put it in opposite orders, each by more than any stated margin, and it's otherwise too close to tell if one is within that margin. Signs are counted likewise. A percentage is null where the mean size is within the margin. Agreement between methods doesn't show that they're right.", "quantities": [{"quantity": "the binding energy at the best place found, with the Fermi level at mid-gap unless a note says otherwise, in eV (positive for attraction)", "methods_and_checks": ["Plane-wave PAW DFT, on periodic arrays of dislocations 1 to 4 nm apart. r²SCAN relaxed the structures, and the other methods are single points. This kind of calculation missed its small check against measurements. In Si, r²SCAN binds neutral O 44% and neutral B 90% more strongly than measured, and neutral Au 53% more weakly, though measurements average over sites. A weaker check of sites, mostly against images of nitride alloys, passed with 9 of 10: in eight cases in GaN, AlN and diamond (four from one experiment) r²SCAN puts the solute on the observed side of the core, as its size alone would, and in GaN it picks the dislocation that gathers more Al, but not the one that gathers more Mg. Binding energies in other hosts, and the charge levels, are unchecked."], "members": [{"member": "30° Shockley partial (In core)", "note": "Its charge is 0 at the core and −2 in the perfect crystal. Its Fermi level is 65% of the way up the gap.", "r²SCAN": 1.54, "HSE06": 1.7, "dielectric-dependent r²SCAN hybrid": 1.54}, {"member": "30° Shockley partial (P core)", "note": "Its charge is −1 at the core and −1 in the perfect crystal. Its record lists doubts.", "r²SCAN": 0.88, "dielectric-dependent r²SCAN hybrid": 0.93}, {"member": "90° Shockley partial (In core; double period)", "note": "Its charge is +2 at the core and −2 in the perfect crystal. Its Fermi level is 64% of the way up the gap. Its record lists doubts."}, {"member": "90° Shockley partial (P core; double period)", "note": "Its charge is −1 at the core and −1 in the perfect crystal. Its record lists doubts.", "r²SCAN": 1.04, "HSE06": 1.1, "dielectric-dependent r²SCAN hybrid": 1.1}, {"member": "perfect 60° dislocation (In core)", "note": "Its charge is 0 at the core and −1 in the perfect crystal.", "r²SCAN": 1.72, "HSE06": 1.91, "dielectric-dependent r²SCAN hybrid": 1.84}, {"member": "perfect 60° dislocation (P core)", "note": "Its charge is +2 at the core and −2 in the perfect crystal. Its Fermi level is 63% of the way up the gap. Its record lists doubts.", "r²SCAN": 1.58, "HSE06": 1.96, "dielectric-dependent r²SCAN hybrid": 1.54}, {"member": "Lomer edge dislocation (In core)", "note": "Its charge is +1 at the core and −1 in the perfect crystal. Its record lists doubts.", "r²SCAN": 1.14, "HSE06": 1.39, "dielectric-dependent r²SCAN hybrid": 1.25}, {"member": "Lomer edge dislocation (P core)", "note": "Its charge is −2 at the core and −1 in the perfect crystal. Its record lists doubts."}, {"member": "perfect screw dislocation (glide set)", "note": "Its charge is 0 at the core and −1 in the perfect crystal.", "r²SCAN": 1.43, "HSE06": 1.76, "dielectric-dependent r²SCAN hybrid": 1.61}]}]}